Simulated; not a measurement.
{"formula": "NH4Fe(HCO2)Cl2", "space_group": "C2/c", "property": "phonon spectrum", "method": {"name": "harmonic phonons by finite displacements in r²SCAN+U+rVV10", "program": "Our DFT code for the forces and phonopy 4.13 for the interpolation, with our own scripts for the force constants and sums", "known_error": "In our tests of r²SCAN, 11 of 136 crystals with a measured structure had an imaginary mode, and in 7 crystals whose lowest mode was at 20i to 73i cm⁻¹, VASP's lay within 9 cm⁻¹ of it."}, "notes": ["The LO–TO splitting is from Born charges and ε∞ found by perturbation theory in our DFT code with PBEsol+U, on the crystal as relaxed in PBEsol+U, with a U of 3.5 eV on Fe, so the longitudinal modes and the highest frequency are less sure than the rest.", "The optical frequencies at Γ are without the shift of the longitudinal modes.", "The zone's boundary is listed only where a wave doubles the cell.", "A negative frequency is an imaginary one.", "Wavevectors q are in the reciprocal axes of the conventional cell. After ≡ comes the shortest equivalent one.", "The remaining notes are on the crystal's structure and ground state.", "In our tests on oxides, the gap in r²SCAN with a U missed measured ones by 0.5 eV on average, and was about as often too wide as too narrow.", "r²SCAN+U+rVV10 can choose the wrong magnetic order, or give one to a crystal that really has none."], "caution": "Some of these results are doubtful; see the notes after them.", "structure": {"cell": {"a": 7.842, "b": 11.04, "c": 6.912, "beta": 108.2}, "sites": [["N", "4e", 0, 0.3291, 0.25], ["H", "4e", 0, 0.6693, 0.25], ["H", "8f", 0.0182, 0.2757, 0.3779], ["H", "8f", 0.1089, 0.3843, 0.2675], ["Fe", "4a", 0, 0, 0], ["C", "4e", 0, 0.7686, 0.25], ["O", "8f", 0.0071, 0.1799, 0.59], ["Cl", "8f", 0.2326, 0.0466, 0.3324]], "relaxed_in": "r²SCAN+U+rVV10 (U = 2.5 eV on Fe)", "starting_structure": "a measured one from the Crystallography Open Database"}, "values": {"has_imaginary_modes": null, "highest_frequency_cm-1": 3413, "optical_frequencies_at_gamma_cm-1": [-16, 88, 96, 102, 106, 117, 139, 141, 142, 144, 148, 148, 153, 156, 169, 172, 182, 189, 193, 195, 200, 201, 226, 227, 228, 235, 242, 271, 277, 295, 299, 302, 306, 310, 323, 346, 351, 464, 464, 765, 767, 1046, 1046, 1377, 1379, 1422, 1424, 1426, 1443, 1478, 1482, 1483, 1484, 1575, 1585, 1697, 1697, 1742, 1743, 3055, 3056, 3174, 3180, 3182, 3183, 3357, 3359, 3383, 3388], "highest_longitudinal_frequency_at_gamma_cm-1": 3413, "frequencies_at_zone_boundary_cm-1": {"q = (1/2, 1/2, 0)": [21, 37, 55, 74, 87, 97, 98, 112, 117, 122, 133, 138, 138, 143, 152, 154, 155, 163, 170, 176, 192, 197, 198, 204, 210, 224, 226, 231, 249, 253, 280, 286, 289, 300, 303, 304, 316, 330, 347, 362, 462, 464, 766, 768, 1046, 1046, 1379, 1381, 1424, 1424, 1426, 1439, 1479, 1483, 1483, 1488, 1576, 1585, 1694, 1700, 1741, 1742, 3056, 3056, 3178, 3180, 3183, 3183, 3359, 3361, 3384, 3398], "q = (1, 0, 0) ≡ (0, 1, 0)": [30, 48, 65, 84, 97, 98, 105, 116, 117, 119, 124, 131, 138, 141, 148, 152, 156, 162, 163, 167, 199, 199, 199, 207, 221, 222, 224, 228, 244, 256, 269, 287, 294, 302, 303, 307, 317, 331, 346, 362, 462, 464, 767, 771, 1045, 1046, 1379, 1386, 1424, 1424, 1429, 1429, 1482, 1482, 1484, 1496, 1576, 1585, 1691, 1703, 1740, 1745, 3056, 3056, 3173, 3182, 3183, 3190, 3364, 3369, 3383, 3388], "q = (1/2, 1/2, 1/2)": [37, 60, 69, 74, 79, 81, 105, 107, 114, 128, 139, 140, 147, 148, 150, 156, 172, 174, 182, 184, 192, 193, 198, 206, 222, 224, 229, 232, 244, 244, 279, 285, 294, 295, 301, 304, 311, 318, 367, 373, 450, 452, 767, 767, 1046, 1046, 1377, 1377, 1425, 1427, 1433, 1443, 1480, 1481, 1484, 1490, 1585, 1602, 1700, 1702, 1741, 1742, 3056, 3056, 3167, 3170, 3204, 3207, 3358, 3358, 3388, 3388], "q = (0, 0, 1/2)": [46, 46, 55, 55, 65, 65, 118, 118, 133, 133, 145, 145, 151, 151, 154, 154, 156, 156, 179, 179, 186, 186, 208, 208, 219, 219, 232, 232, 261, 261, 273, 273, 300, 300, 302, 302, 314, 314, 366, 366, 451, 451, 766, 766, 1046, 1046, 1376, 1376, 1426, 1426, 1441, 1441, 1482, 1482, 1483, 1483, 1603, 1603, 1701, 1701, 1742, 1742, 3055, 3055, 3169, 3169, 3211, 3211, 3357, 3357, 3385, 3385], "q = (1, 0, 1/2) ≡ (0, 1, 1/2)": [63, 63, 76, 76, 87, 87, 104, 104, 115, 115, 126, 126, 135, 135, 164, 164, 174, 174, 190, 190, 199, 199, 206, 206, 217, 217, 223, 223, 243, 243, 285, 285, 294, 294, 304, 304, 314, 314, 369, 369, 451, 451, 768, 768, 1046, 1046, 1377, 1377, 1427, 1427, 1436, 1436, 1482, 1482, 1489, 1489, 1592, 1592, 1697, 1697, 1742, 1742, 3056, 3056, 3168, 3168, 3204, 3204, 3361, 3361, 3385, 3385]}, "dispersion_cm-1": {"(ζ, 0, 0)": {"ζ = 0": [-16, 0, 0, 0, 87, 96, 105, 106, 117, 139, 141, 144, 147, 148, 153, 156, 160, 169, 173, 182, 189, 193, 195, 200, 201, 226, 228, 229, 242, 247, 277, 289, 295, 299, 306, 310, 319, 323, 351, 352, 464, 464, 765, 767, 1046, 1047, 1377, 1379, 1423, 1424, 1426, 1443, 1479, 1482, 1483, 1484, 1575, 1585, 1697, 1697, 1742, 1743, 3055, 3056, 3174, 3180, 3183, 3183, 3357, 3359, 3383, 3411], "ζ = 1/2*": [34, 42, 53, 57, 91, 93, 108, 111, 112, 127, 130, 132, 139, 146, 150, 156, 156, 164, 166, 177, 194, 195, 201, 202, 209, 224, 227, 232, 249, 250, 276, 288, 291, 296, 308, 310, 316, 326, 349, 357, 462, 464, 767, 768, 1045, 1046, 1378, 1380, 1424, 1424, 1427, 1439, 1481, 1482, 1483, 1486, 1575, 1586, 1695, 1699, 1740, 1743, 3055, 3056, 3176, 3178, 3183, 3184, 3360, 3360, 3384, 3399], "ζ = 1": [30, 48, 65, 84, 97, 98, 105, 116, 117, 119, 124, 131, 138, 141, 148, 152, 156, 162, 163, 167, 199, 199, 199, 207, 221, 222, 224, 228, 244, 256, 269, 287, 294, 302, 303, 307, 317, 331, 346, 362, 462, 464, 767, 771, 1045, 1046, 1379, 1386, 1424, 1424, 1429, 1429, 1482, 1482, 1484, 1496, 1576, 1585, 1691, 1703, 1740, 1745, 3056, 3056, 3173, 3182, 3183, 3190, 3364, 3369, 3383, 3388]}, "(0, ζ, 0)": {"ζ = 0": [-16, 0, 0, 0, 87, 96, 102, 106, 117, 139, 141, 142, 147, 148, 148, 153, 160, 172, 174, 182, 189, 195, 200, 201, 210, 226, 227, 232, 235, 253, 271, 277, 295, 299, 302, 309, 310, 323, 346, 374, 464, 464, 765, 773, 1046, 1046, 1377, 1387, 1422, 1424, 1425, 1443, 1478, 1482, 1484, 1492, 1575, 1585, 1697, 1697, 1742, 1743, 3056, 3056, 3174, 3182, 3183, 3195, 3357, 3381, 3383, 3388], "ζ = 1/2*": [20, 32, 44, 60, 88, 95, 98, 118, 118, 130, 136, 139, 141, 148, 150, 151, 156, 158, 167, 181, 191, 198, 200, 205, 211, 221, 227, 232, 239, 254, 268, 292, 294, 297, 302, 303, 317, 327, 347, 367, 462, 464, 766, 772, 1045, 1046, 1378, 1387, 1422, 1425, 1425, 1438, 1480, 1482, 1484, 1494, 1576, 1585, 1692, 1702, 1741, 1744, 3056, 3056, 3174, 3182, 3183, 3193, 3359, 3376, 3383, 3388], "ζ = 1": [30, 48, 65, 84, 97, 98, 105, 116, 117, 119, 124, 131, 138, 141, 148, 152, 156, 162, 163, 167, 199, 199, 199, 207, 221, 222, 224, 228, 244, 256, 269, 287, 294, 302, 303, 307, 317, 331, 346, 362, 462, 464, 767, 771, 1045, 1046, 1379, 1386, 1424, 1424, 1429, 1429, 1482, 1482, 1484, 1496, 1576, 1585, 1691, 1703, 1740, 1745, 3056, 3056, 3173, 3182, 3183, 3190, 3364, 3369, 3383, 3388]}, "(0, 0, ζ)": {"ζ = 0": [-16, 0, 0, 0, 88, 96, 102, 106, 117, 139, 141, 142, 144, 148, 148, 153, 156, 169, 172, 182, 189, 193, 195, 201, 217, 226, 228, 232, 242, 268, 277, 283, 295, 299, 306, 310, 322, 323, 347, 351, 464, 464, 765, 767, 1046, 1046, 1377, 1379, 1422, 1424, 1430, 1443, 1481, 1482, 1483, 1484, 1585, 1626, 1697, 1697, 1742, 1743, 3055, 3056, 3174, 3180, 3183, 3219, 3357, 3359, 3383, 3388], "ζ = 1/4*": [23, 26, 28, 71, 77, 81, 86, 124, 127, 135, 139, 144, 144, 148, 151, 154, 163, 164, 170, 186, 189, 192, 198, 209, 220, 225, 226, 229, 244, 267, 276, 281, 296, 299, 305, 311, 314, 321, 355, 358, 458, 458, 766, 766, 1046, 1046, 1376, 1377, 1424, 1425, 1433, 1445, 1482, 1482, 1483, 1484, 1589, 1620, 1699, 1699, 1742, 1743, 3055, 3056, 3171, 3172, 3196, 3218, 3357, 3358, 3384, 3387], "ζ = 1/2": [46, 46, 55, 55, 65, 65, 118, 118, 133, 133, 145, 145, 151, 151, 154, 154, 156, 156, 179, 179, 186, 186, 208, 208, 219, 219, 232, 232, 261, 261, 273, 273, 300, 300, 302, 302, 314, 314, 366, 366, 451, 451, 766, 766, 1046, 1046, 1376, 1376, 1426, 1426, 1441, 1441, 1482, 1482, 1483, 1483, 1603, 1603, 1701, 1701, 1742, 1742, 3055, 3055, 3169, 3169, 3211, 3211, 3357, 3357, 3385, 3385]}}, "density_of_states": {"bin_width_cm-1": 200, "percent_of_modes": [31, 24, 3, 3, 0, 3, 3, 14, 6, 0, 0, 0, 0, 0, 0, 7, 7, 0], "percent_imaginary": "<0.1"}, "mean_frequency_cm-1": null, "zero_point_energy_meV_per_atom": null, "vibrational_entropy_J_per_K_mol_atoms": null, "isochoric_heat_capacity_J_per_K_mol_atoms": null}, "ground_state": {"method": "r²SCAN+U+rVV10", "program": "our DFT code", "energy_above_hull_meV_per_atom": 47, "magnetic_order": "ferromagnetic", "kind_of_order_is_decided_in_this_method": false}, "notes_on_the_results": {"notes": ["The force constants are from frozen waves at 6 distinct wavevectors, on a superlattice that is at least 13 Å across. One more wave was calculated, where the interpolation was imaginary.", "It isn't settled whether any mode is imaginary. The lowest calculated mode is 16i cm⁻¹ at Γ. That mode's stiffness is within the calculation's noise of zero. It has 50% of its kinetic energy on Cl, 29% on O and 11% on C.", "The sums over the modes don't count as values, since they need every mode to be real, which is in doubt. With every imaginary mode taken as a real one of the same size, the sums over the zone give a mean frequency of 959 cm⁻¹, a zero-point energy of 178.4 meV per atom, and at 298 K an entropy of 17.7 and a heat capacity of 13.8 J/(K·mol of atoms). The lowest gap in the spectrum runs from 331 to 346 cm⁻¹.", "The forces are those of its calculated ferromagnetic order at 0 K.", "The dispersion's lines are in the reciprocal axes of the conventional cell, and run from Γ up to the wave that doubles the primitive cell. A point with * is interpolated, which is least sure for the lowest branches, and can make a real mode imaginary. At ζ = 0 the longitudinal modes have their shift for that direction. Here the interpolation may well make the lowest modes too soft.", "The remaining notes are on the crystal's structure and ground state.", "The magnetic order is undecided, since the lowest states are too close to rank with confidence."]}, "run_times": {"this_property": ["Our DFT code, r²SCAN+U+rVV10 single point, 196 runs (spin-polarised): from 20 s (24 atoms, 4×4×4 k-mesh) to 7.0 min (192 atoms, 12 k-points) on 16 vCPUs, summing to 4.8 h.", "Our DFT code, PBEsol+U single point, 4 runs (24 atoms, spin-polarised): from 10 s (24 k-points, light settings) to 21 s (36 k-points) on 4 vCPUs (AMD EPYC), summing to 59 s.", "Our DFT code, PBEsol+U search for the lowest filling of the orbitals, 2 runs (24 atoms, 12 k-points, spin-polarised, light settings): 13 to 42 s each on 4 vCPUs (AMD EPYC).", "Our DFT code, PBEsol+U relaxation, 3 runs (24 atoms, spin-polarised): from 10 s (36 k-points, 2 steps) to 23 s (36 k-points, 10 steps) on 16 vCPUs (AMD EPYC), summing to 52 s.", "Our DFT code, PBEsol+U single point with band energies, 2 runs (24 atoms, 144 k-points, spin-polarised): 16 s (bands at 35 k-points) and 21 s (bands at 92 k-points) on 16 vCPUs.", "Our DFT code, PBEsol+U DFPT permittivity and Born charges with their ground state (24 atoms, 60 k-points, further k-points of its own for the field's response, spin-polarised): 96 s on 16 vCPUs (AMD EPYC).", "phonopy, phonon spectrum and thermal properties from given force constants (24 atoms): 9 s on 4 vCPUs (AMD EPYC).", "phonopy, phonon density of states from given force constants (24 atoms): 7 s on 4 vCPUs (Intel Xeon).", "phonopy, phonon dispersion from given force constants (24 atoms): 3 s on 4 vCPUs (Intel Xeon).", "Together these used 77 vCPU-hours."]}}